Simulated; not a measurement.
{"formula": "Ti6PdPt", "space_group": "Pm-3", "property": "plasma frequency and Fermi velocity", "method": {"name": "r²SCAN", "program": "The DFT code and BoltzTraP2 26.3.1", "known_error": "In our tests on 28 metals, its plasma frequencies missed the measured ones by 13% in the median and were mostly too high, most of all in the magnets Fe and FeSn, at 1.7 and 2.6 times the measured."}, "notes": ["BoltzTraP2 interpolated the bands from 250 irreducible k-points. The sums over the Fermi surface are at 300 K, without spin–orbit coupling, averaged over magnetic domains. The plasma frequency is Drude's, unscreened. All electrons are taken to have one mean free path λ, which isn't calculated. Correlations that make electrons heavier are left out.", "These are the figures of the magnetic order that is given, and can change much with that order."], "caution": "The crystal's structure or ground state is in some doubt; see the notes after the results.", "structure": {"cell": {"a": 5.044}, "sites": [["Ti", "6f", 0.2507, 0, 0.5], ["Pd", "1a", 0, 0, 0], ["Pt", "1b", 0.5, 0.5, 0.5]], "relaxed_in": "r²SCAN", "starting_structure": "a calculated one from the Open Quantum Materials Database"}, "values": {"plasma_frequency_eV": 3.09, "rms_fermi_velocity_1e5_m_per_s": 2.7, "resistivity_times_mean_free_path_1e-16_ohm_m2": 14.8, "spin_polarisation_of_current_percent": 17}, "ground_state": {"method": "r²SCAN", "program": "dft", "energy_above_hull_meV_per_atom": 2, "magnetic_order": "ferrimagnetic", "kind_of_order_is_decided_in_this_method": false}, "notes_on_the_results": {"notes": ["The mean plasma frequency is 2.36 eV for the majority spin and 1.99 eV for the minority spin, which add in squares. In these sums the two spins have 0.41 and 0.39 states per eV and atom, with root-mean-square velocities of 2.88 and 2.50 × 10⁵ m/s. With one relaxation time, the current's spin polarisation is 17%, in favour of the majority spin.", "The remaining notes are on the crystal's structure and ground state.", "The magnetic order is undecided, since the lowest states are too close to rank with confidence. DFT often gives a metal weak moments that the real one lacks, so this one's may not be real."]}, "run_times": {"this_property": ["r²SCAN single point with band energies, 3 runs (8 atoms, 686 k-points, spin-polarised): from 19 s (bands at 112 k-points) to 34 s (bands at 320 k-points) on 16 vCPUs (AMD EPYC), summing to 82 s.", "BoltzTraP2, band interpolation and Boltzmann transport, 2 runs (8 atoms, 16 bands): 8 s (112 irreducible k-points) and 9 s (250 irreducible k-points) on 4 vCPUs (AMD EPYC).", "Together these used 23 vCPU-minutes."]}}